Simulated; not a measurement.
{"formula": "RbMn(CO3)2", "space_group": "P-1", "property": "band gap", "method": {"name": "HSE06, without phonons or spin–orbit coupling", "program": "dft", "known_error": "In our tests on 44 magnetic insulators of 3d metals, HSE06 missed the measured gap, mostly an edge of absorption, by 0.7 eV on average, and was usually too wide."}, "notes": ["Whether the gap is direct is judged in the zone of the magnetic cell, which is twice as large as the crystal's primitive cell and folds its bands.", "Excitations within a partly filled d shell can absorb light far below this gap.", "The remaining notes are on the crystal's structure and ground state.", "r²SCAN+U can choose the wrong magnetic order, or give one to a crystal that really has none."], "caution": "The crystal's structure or ground state is in some doubt; see the notes after the results.", "values": {"band_gap_eV": 2.98, "gap_type": "indirect", "least_direct_gap_eV": 3.07, "sizes_of_the_largest_moments_within_atomic_spheres_μB": {"Mn": 3.39}}, "structure": {"cell": {"a": 4.705, "b": 4.919, "c": 6.917, "alpha": 92.51, "beta": 107.42, "gamma": 118.16}, "sites": [["Rb", "1a", 0, 0, 0], ["Mn", "1g", 0, 0.5, 0.5], ["C", "2i", 0.449, 0.2416, 0.6753], ["O", "2i", 0.2066, 0.2975, 0.6798], ["O", "2i", 0.2696, 0.5244, 0.331], ["O", "2i", 0.4165, 0.9764, 0.6953]], "relaxed_in": "r²SCAN+U (U = 1.7 eV on Mn)", "starting_structure": "a guess, made by putting other elements into another crystal's structure, and relaxing or resizing it with learned potentials"}, "ground_state": {"method": "r²SCAN+U", "program": "dft", "energy_above_hull_meV_per_atom": 0, "band_gap_eV": 1.54, "magnetic_order": "antiferromagnetic"}, "notes_on_the_results": {"notes": ["The remaining notes are on the crystal's structure and ground state.", "Learned potentials relaxed some other structures of this formula and put them higher, and DFT didn't calculate them, so one may still be lower."]}, "run_times": {"this_property": ["HSE06 single point with band energies (20 atoms, 45 k-points, bands at 8 k-points, spin-polarised): 56 s on 16 vCPUs (Intel Xeon)."]}}